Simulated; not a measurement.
{"formula": "Bi4(BO3)4(O2)", "space_group": "P-1", "property": "magnetic ground state among collinear orders", "method": {"name": "r²SCAN", "program": "dft", "known_error": "On insulators without a U in our tests, it told rightly whether a magnet has a net moment or is an antiferromagnet in 124 of 135, missed measured ordered moments by 0.4 μB on average, and gave an order to 9 of 22 that really have none. Its competing phases and elements may have used any of our builds. Put on one zero, their energies agreed within 0.13 meV per atom in nine of ten, but about one magnetic run in fifty ended in another state."}, "notes": ["The formula unit of a net moment is Bi₂B₂O₇.", "The moments are spins alone, and a site's is that within a sphere whose radius is about 0.4 of its atom's shortest bond.", "A label such as O7 counts that element's sites, in the structure's order.", "The values with spin–orbit coupling rest on a further run, with no atom moved and the spins started along c. All the others leave it out.", "Where the moments lie on non-metals, the gap in r²SCAN can be far narrower than a hybrid functional's."], "caution": "Some of these results are doubtful; see the notes after them.", "structure": {"cell": {"a": 6.425, "b": 6.504, "c": 7.984, "alpha": 109.87, "beta": 110.45, "gamma": 91.13}, "sites": [["Bi", "2i", 0.2025, 0.3381, 0.2056], ["Bi", "2i", 0.2669, 0.2101, 0.6365], ["B", "2i", 0.1717, 0.6605, 0.6276], ["B", "2i", 0.1889, 0.8373, 0.2364], ["O", "2i", 0.0307, 0.2046, 0.8837], ["O", "2i", 0.0999, 0.8158, 0.5477], ["O", "2i", 0.1173, 0.6303, 0.7713], ["O", "2i", 0.2936, 0.0523, 0.3616], ["O", "2i", 0.3022, 0.5113, 0.5599], ["O", "2i", 0.3231, 0.6743, 0.2351], ["O", "2i", 0.4827, 0.0103, 0.0721]], "relaxed_in": "r²SCAN", "starting_structure": "a calculated one from the Alexandria database"}, "values": {"magnetic_order": "ferromagnetic", "kind_of_order_is_decided_in_this_method": false, "net_moment_μB_per_formula_unit": 1.0, "magnetisation_T": 0.08, "site_moments_μB": {"O7": 0.54}, "with_spin_orbit": {"sizes_of_spin_moments_μB": {"O": {"from": 0.0, "to": 0.54}}, "net_spin_moment_μB_per_formula_unit": 1.0}, "without_it_on_the_same_k_points": {"sizes_of_spin_moments_μB": {"O": {"from": 0.0, "to": 0.54}}, "net_spin_moment_μB_per_formula_unit": 1.0}, "list_of_orders": [{"order": "spins opposed in all of the O7–O7 pairs at 5.89 Å, all at 6.36 Å and all at 6.80 Å", "energy_meV_per_magnetic_atom": -0.8}, {"order": "spins opposed in none of the O7–O7 pairs at 5.89 Å, all at 6.36 Å and none at 6.80 Å", "energy_meV_per_magnetic_atom": -0.8}, {"order": "spins opposed in none of the O7–O7 pairs at 5.89 Å, none at 6.36 Å and all at 6.80 Å", "energy_meV_per_magnetic_atom": -0.7}, {"order": "spins opposed in none of the O7–O7 pairs at 5.89 Å, all at 6.36 Å and all at 6.80 Å", "energy_meV_per_magnetic_atom": -0.5}, {"order": "parallel spins", "energy_meV_per_magnetic_atom": 0}]}, "ground_state": {"method": "r²SCAN", "program": "dft", "energy_above_hull_meV_per_atom": 68}, "notes_on_the_results": {"notes": ["By their coarse meshes of k-points, the list's energies can be several meV off.", "The lowest orders that were compared lie within 1 meV per magnetic atom of each other, so in this method the crystal would order only below about 10 K, if at all, unless other pairs of spins couple more strongly.", "The magnetic order is undecided, since the lowest states are too close to rank with confidence. One of them has opposed spins and no net moment, and the values are for another.", "No state is clearly lower than this one, of those found from nine collinear starts. The list's distances and energies, per magnetic atom, are from rougher runs with fewer k-points, on the structure relaxed from parallel spins. With the two compared states relaxed and with the full k-points, the best other state lies 0.8 meV per magnetic atom lower. That is so slight that parallel spins are shown by convention. The gap depends on the order: in r²SCAN and on the same k-points, another state, with opposed spins and no net moment, has a gap that is 0.14 eV wider. The list leaves out further states, from −0.5 up. The atoms that count as magnetic here are 1/7 of the O."]}}